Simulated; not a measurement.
{"formula": "C28H20N4O10", "space_group": "P-1", "property": "band gap", "method": {"name": "HSE06, without phonons or spin–orbit coupling, but for the values that name the coupling", "program": "dft", "known_error": ""}, "notes": ["HSE06's band edges were sought on its k-mesh, at points where the ground state's bands lie at or near their edges, and where its own levels pointed to a narrower gap. So a place that symmetry doesn't fix is usually taken from those bands, and is only rough.", "Coordinates of k are in the reciprocal axes of the conventional cell."], "values": {"band_gap_eV": 1.58, "gap_type": "indirect, but nearly direct", "valence_top_at": "near k = (0.27, 0.18, 0.27)", "conduction_bottom_at": "zone-boundary point k = (0.5, −0.5, 0)", "least_direct_gap_eV": 1.6, "least_direct_gap_at": "near k = (−0.5, 0.25, 0.04)", "band_gap_with_spin_orbit_eV": 1.58}, "structure": {"cell": {"a": 8.058, "b": 8.79, "c": 9.142, "alpha": 110.48, "beta": 104.57, "gamma": 96.54}, "sites": [["C", "2i", 0.0171, 0.2496, 0.0741], ["C", "2i", 0.034, 0.4459, 0.9431], ["C", "2i", 0.0498, 0.6436, 0.8134], ["C", "2i", 0.0573, 0.2928, 0.9531], ["C", "2i", 0.0748, 0.4934, 0.8218], ["C", "2i", 0.1244, 0.1787, 0.8336], ["C", "2i", 0.1343, 0.3769, 0.6977], ["C", "2i", 0.273, 0.8345, 0.4535], ["C", "2i", 0.3097, 0.9265, 0.3609], ["C", "2i", 0.3102, 0.6798, 0.4229], ["C", "2i", 0.384, 0.6132, 0.2975], ["C", "2i", 0.3854, 0.8576, 0.234], ["C", "2i", 0.4209, 0.7022, 0.2045], ["C", "2i", 0.4212, 0.9526, 0.1342], ["H", "2i", 0.0379, 0.133, 0.0822], ["H", "2i", 0.0792, 0.6763, 0.7175], ["H", "2i", 0.2294, 0.1316, 0.4864], ["H", "2i", 0.2173, 0.8895, 0.5511], ["H", "2i", 0.2826, 0.6082, 0.4926], ["H", "2i", 0.3156, 0.1525, 0.34], ["H", "2i", 0.3018, 0.9827, 0.0728], ["H", "2i", 0.4749, 0.6463, 0.1064], ["H", "2i", 0.4739, 0.8806, 0.0402], ["H", "2i", 0.5153, 0.0717, 0.2104], ["O", "2i", 0.1495, 0.0449, 0.8274], ["O", "2i", 0.1593, 0.2292, 0.7145], ["O", "2i", 0.1607, 0.3945, 0.5804], ["O", "2i", 0.3744, 0.3703, 0.3371], ["O", "2i", 0.4823, 0.3925, 0.1484], ["N", "2i", 0.2698, 0.0761, 0.3889], ["N", "2i", 0.4165, 0.4509, 0.2597]], "relaxed_in": "r²SCAN+rVV10", "starting_structure": "a measured one from the Crystallography Open Database"}, "ground_state": {"method": "r²SCAN+rVV10", "program": "dft", "energy_above_hull_meV_per_atom": 302, "band_gap_eV": 1.01, "magnetic_order": "none"}, "notes_on_the_results": {"notes": ["Spin–orbit coupling doesn't change the gap in r²SCAN on this structure, and so is taken not to change HSE06's."]}, "run_times": {"this_property": ["HSE06 single point with band energies (62 atoms, 3×3×3 k-mesh, bands at 9 k-points): 1.9 min on 32 vCPUs (AMD EPYC).", "r²SCAN single point, 2 runs (62 atoms): 10 s (3×3×3 k-mesh) and 22 s (80 k-points) on 16 vCPUs (AMD EPYC).", "r²SCAN single point with band energies, 2 runs (62 atoms, 3×3×3 k-mesh): 20 s (bands at 52 k-points) and 31 s (bands at 98 k-points) on 16 vCPUs (AMD EPYC).", "r²SCAN+SOC single point with band energies (62 atoms, 3×3×3 k-mesh, with a search for the band edges over many further k-points): 74 s on 16 vCPUs (AMD EPYC).", "Together these used 1.7 vCPU-hours.", "Of these, the runs added for a study of the band edges with spin–orbit coupling (methods run: r²SCAN, r²SCAN+SOC) used 42 vCPU-minutes.", "A calculation may also rest on runs that weren't added for it."]}}